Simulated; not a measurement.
{"formula": "CsNaTl2Br8", "space_group": "I-4", "property": "electric field gradients and quadrupole couplings", "method": {"name": "r²SCAN+rVV10", "program": "dft", "known_error": "In our tests on 74 crystals, 83 quadrupole couplings of various elements lay typically 10% from the measured ones, and within 25% four times in five, though small ones can be far off."}, "notes": ["The gradients are for atoms at rest. Vzz is the tensor's principal value of largest size. A coupling is the size of eQVzz/h, for the isotope's tabulated quadrupole moment Q (Stone, IAEA, INDC(NDS)-0833, 2021). A site's number counts its element's sites in the structure's order.", "Spin–orbit coupling is left out, which can move the gradients at and beside Tl. In our tests it moved some heavy elements' by next to nothing, and Bi's in Bi₂Se₃ by over half.", "We haven't compared a gradient at Tl1 and Tl2 with measurement, so the known error doesn't cover it.", "The remaining notes are on the crystal's structure and ground state.", "The gap of a halide in r²SCAN+rVV10 is typically 25 to 35% too narrow, by our tests."], "values": {"sites": {"Cs": {"Vzz_1e21_V_per_m2": -0.42, "asymmetry": 0.0, "isotope": "133Cs", "quadrupole_coupling_size_MHz": 0.035, "highest_NQR_line_MHz": 0.007}, "Na": {"Vzz_1e21_V_per_m2": 0.24, "asymmetry": 0.0, "isotope": "23Na", "quadrupole_coupling_size_MHz": 0.613, "highest_NQR_line_MHz": 0.307}, "Tl1": {"Vzz_1e21_V_per_m2": -2.97, "asymmetry": 0.0}, "Tl2": {"Vzz_1e21_V_per_m2": 15.4, "asymmetry": 0.0}, "Br1": {"Vzz_1e21_V_per_m2": 45.2, "asymmetry": 0.05, "Vzz_axis": "towards a neighbouring Tl", "isotope": "79Br", "quadrupole_coupling_size_MHz": 338, "highest_NQR_line_MHz": 169}, "Br2": {"Vzz_1e21_V_per_m2": 44.5, "asymmetry": 0.18, "Vzz_axis": "towards a neighbouring Tl", "isotope": "79Br", "quadrupole_coupling_size_MHz": 332, "highest_NQR_line_MHz": 167}}}, "structure": {"cell": {"a": 7.219, "c": 16.51}, "sites": [["Cs", "2a", 0, 0, 0], ["Na", "2c", 0, 0.5, 0.25], ["Tl", "2b", 0, 0, 0.5], ["Tl", "2d", 0, 0.5, 0.75], ["Br", "8g", 0.1565, 0.2433, 0.4059], ["Br", "8g", 0.1809, 0.7584, 0.8273]], "relaxed_in": "r²SCAN+rVV10", "starting_structure": "a calculated one from the Alexandria database"}, "ground_state": {"method": "r²SCAN+rVV10", "program": "dft", "energy_above_hull_meV_per_atom": 47, "magnetic_order": "none"}, "notes_on_the_results": {"notes": ["By Löwdin's projections, Br1's p orbital along the axis of Vzz holds 1.53 electrons, and the two across it 1.90 each on average; Br2's p orbital along the axis of Vzz holds 1.53 electrons, and the two across it 1.91 each on average. These counts move charge from anions to cations, so they compare only between sites with like neighbours, and to about 0.03 electron. In our tests such counts followed large changes of a gradient, but not always those of about 10%."]}, "run_times": {"this_property": ["r²SCAN+rVV10 single point with electric field gradients (12 atoms, 5×5×5 k-mesh): 18 s on 16 vCPUs (Intel Xeon).", "r²SCAN+rVV10 single point (12 atoms, 5×5×5 k-mesh): 22 s on 16 vCPUs (Intel Xeon).", "Together these used 11 vCPU-minutes."]}}